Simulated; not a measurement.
{"property": "formation energy and charge levels of a defect in a 2D semiconductor or insulator", "host": "monolayer GaTe (GaSe type)", "formula": "GaTe", "defect": "Si on a site of Ga", "symbol": "Si_Ga", "series": ["Atoms on a site of Ga, in monolayer GaTe, with what is put in changing", "Monolayers with Si on the site of a cation, with the host changing"], "method": "Plane-wave PAW DFT in our DFT code, on a free-standing monolayer that repeats only in its plane, with no symmetry and no vibrations. r²SCAN+rVV10 made 58 rough relaxations in a cell of 36 sites at one k-point, from different sites, remade bonds, random moves and net spins, and from the lowest neutral shapes among 120 relaxations in the learned potential PET-MAD and in another. r²SCAN+rVV10 relaxed the lowest few at each charge in the main cell of 144 sites at Γ, and HSE06, which has no dispersion here, relaxed the lowest few of those, and each charge's shape at the next. r²SCAN+rVV10 also tried HSE06's lowest. rev-vdW-DF2 relaxed only r²SCAN+rVV10's lowest, or failing that HSE06's. Each of these three functionals has its own lattice, which is held. Forces were brought under 0.025 eV/Å. The charges from −2 to +2 were tried. The screened hybrid is a single point on HSE06's structure. It is r²SCAN with a share of exact exchange that follows the sheet's calculated screening, from 11% at short range to 100% at long range. Spin–orbit coupling is only in the values that name it, which are single points with any moment along the normal. Each listed charge's lowest state in the main cell was tested by our DFT code's search for lower electronic states. A charged cell is corrected to a lone defect by our own form of the dielectric-slab correction (after Komsa and others, Phys. Rev. X 4, 031044), with r²SCAN+rVV10's static polarisabilities and the far atoms' potentials.", "lab_check_and_known_error": "This kind missed its lab check for levels, sites and ionisation energies, and passed it for the type of doping. The levels were measured by tunnelling in Mo and W dichalcogenides on substrates, while these sheets are free, and are themselves uncertain by 0.1 to 0.35 eV. With spin–orbit shifts added, HSE06's one-electron levels missed 21 measured depths by 0.30 eV on average (14% of the gap, against a mark of 10%), mostly by being shallower, and ordered 87% of clearly different pairs rightly. Its charge transition levels missed 12 by 0.29 eV (15%), the screened hybrid's by 0.27 (14%), and both ordered only 55% rightly. HSE06 had the measured type of doping in 24 of 26 cases, and the site, shape or spin in 10 of 14, some of them measured on thicker crystals, and two hosts' ionisation energies missed by 3% on average. Before doubtful measurements were set aside those were 25 of 29, 10 of 15 and, for three hosts, 6%. No formation energy was checked against a measurement. In r²SCAN+rVV10, and mostly in Mo and W dichalcogenides, a cell about twice as large moved formation energies and levels by 0.02 eV on average (under 1% of the mean energy or gap), though a shallow carrier's can move by 0.2. In that functional VASP repeated 49 formation energies to 0.02 eV on average (0.7% of their mean size), and 99 levels to under 0.01 eV (0.3% of the gap). In 59 cases from across this kind, a search with three times the starts found an HSE06 state that was over 0.1 eV lower (4% of a typical gap) at 10 of 195 charges, by up to 0.85 eV, though at none in a Mo or W dichalcogenide.", "definitions": "A defect counts as named while its guests stay near their sites and no other atom leaves its own by most of a bond. Other defects of the same atoms, such as swaps, weren't searched in full. Charge transition levels are thermodynamic, between the lowest shapes and spins found at each charge, and include the weakly screened energy of charging a sheet in vacuum. Of the band gaps, only the screened hybrid's and G₀W₀'s have that energy too, so a level just beyond another method's edge (a negative depth) can be inside a free sheet's gap. The screened hybrid's depths can be a few tenths of an eV too large, as its gap is mostly wider than G₀W₀'s and lacks spin–orbit coupling. A substrate or a dielectric would narrow the gap, and make donors and acceptors shallower. A carrier spreads over the cell if its mean weight on the outer half of the atoms is over 60% of that on all. A charge that is only such a carrier isn't counted, and a method that doesn't hold a charge has no value for its levels. A defect that is positive at mid-gap acts as a donor, and one that is negative as an acceptor, while a neutral one may still be a deep trap. There two charges are given where a level lies within 0.1 eV, and a neutral defect's spread carrier counts as given up. The screening length is 2π times the in-plane polarisability. One-electron levels are Kohn–Sham eigenvalues above that method's valence band, aligned by the far atoms with no charge correction. They're among the ten bands on either side of the last filled one, less those that spread over the cell. Without spin or spin–orbit coupling each holds two electrons. HSE06's solid reservoirs have r²SCAN+rVV10's cells, which are scaled to its own minimum unless they hold layers, chains or molecules. In a limit that is rich in one of the host's elements, the monolayer sets the other's, and no further compound is considered. A method in which the monolayer is unstable against its elements has no such limits. Heights count from the bent sheet, and nearest atoms are in Å from the defect's middle, with z along the normal. Moments are Hirshfeld's. A small v is a vacancy.", "notes": ["At the charge +2, r²SCAN+rVV10 didn't hold a further hole at the defect.", "In r²SCAN+rVV10 the level to the charge -2 lies well inside the conduction band, and isn't listed."], "host_values": {"lattice_constants_Å": {"HSE06": [4.091], "r²SCAN+rVV10": [4.064], "rev-vdW-DF2": [4.107]}, "bonds_in_HSE06_Å": {"Ga–Ga": [2.45], "Ga–Te": [2.67]}, "band_gap_eV": {"HSE06": 2.17, "screened hybrid": 2.83, "r²SCAN+rVV10": 1.85, "rev-vdW-DF2": 1.45, "r²SCAN+rVV10 with spin–orbit coupling": 1.71, "G₀W₀ from r²SCAN, on HSE06's structure": 2.87}, "valence_band_from_the_vacuum_eV": {"HSE06": -5.73, "screened hybrid": -6.09, "r²SCAN+rVV10": -5.54, "rev-vdW-DF2": -5.5, "r²SCAN+rVV10 with spin–orbit coupling": -5.41}, "static_screening_length_in_r²SCAN+rVV10_Å": 44.5, "carriers_trapped_by_the_perfect_sheet": {"about": "In the same cells and methods, the sheet with no defect was searched for a pair of holes or of electrons that traps itself, from joined atoms and broken bonds, and in HSE06 for a single carrier, from a few distortions. A positive depth means that they are lower trapped than in the band, and a negative one that the state is metastable. No barrier to trapping was calculated, and none of this was checked against a measurement.", "states": [{"carriers": "a hole", "structure_in_HSE06": "No bond is made or broken. The largest moment is 0.07 μB, on Te.", "transition": "(+1/0)", "above_the_valence_band_eV": {"HSE06": -0.29, "screened hybrid": 0.07}}]}, "formation_energy_eV_per_formula_unit": {"HSE06": -0.93, "r²SCAN+rVV10": -0.72, "rev-vdW-DF2": -0.58}}, "formation_energy_when_neutral_eV": {"from diamond-structure Si and solid Ga (Cmce)": {"HSE06": 2.05, "r²SCAN+rVV10": 1.94, "rev-vdW-DF2": 1.6}, "on the two limits": "They are lower bounds, since a guest's own compounds with the host's elements may form first, which can raise them by several eV.", "Ga-rich, with Si from diamond-structure Si": {"HSE06": 2.05, "r²SCAN+rVV10": 1.94, "rev-vdW-DF2": 1.6}, "Te-rich, with Si from diamond-structure Si": {"HSE06": 1.11, "r²SCAN+rVV10": 1.22, "rev-vdW-DF2": 1.03}}, "charge_with_the_Fermi_level_at_mid_gap": {"HSE06": "+1", "screened hybrid": "+1", "r²SCAN+rVV10": "+1", "rev-vdW-DF2": "+1"}, "charges_stable_within_the_gap": {"HSE06": [1, 0, -1], "screened hybrid": [1, 0, -1]}, "charge_transition_levels": [{"transition": "(+1/0)", "from_the_vacuum_eV": {"HSE06": -4.09, "screened hybrid": -4.14, "r²SCAN+rVV10": -4.15, "rev-vdW-DF2": -4.46, "r²SCAN+rVV10 with spin–orbit coupling": -4.15}, "above_the_valence_band_eV": {"HSE06": 1.64, "screened hybrid": 1.95, "r²SCAN+rVV10": 1.38, "rev-vdW-DF2": 1.04, "r²SCAN+rVV10 with spin–orbit coupling": 1.26}, "below_the_conduction_band_eV": {"HSE06": 0.53, "screened hybrid": 0.89, "r²SCAN+rVV10": 0.46, "rev-vdW-DF2": 0.41, "r²SCAN+rVV10 with spin–orbit coupling": 0.46}}, {"transition": "(0/-1)", "from_the_vacuum_eV": {"HSE06": -3.77, "screened hybrid": -3.75, "r²SCAN+rVV10": -3.72, "rev-vdW-DF2": -3.9, "r²SCAN+rVV10 with spin–orbit coupling": -3.73}, "above_the_valence_band_eV": {"HSE06": 1.96, "screened hybrid": 2.33, "r²SCAN+rVV10": 1.81, "rev-vdW-DF2": 1.6, "r²SCAN+rVV10 with spin–orbit coupling": 1.68}, "below_the_conduction_band_eV": {"HSE06": 0.21, "screened hybrid": 0.5, "r²SCAN+rVV10": 0.03, "rev-vdW-DF2": -0.15, "r²SCAN+rVV10 with spin–orbit coupling": 0.03}}], "agreement_of_the_methods": "HSE06, r²SCAN+rVV10 and rev-vdW-DF2 agree on the sign of the formation energy from the elements, and span 0.45 eV, or 22% of the largest. HSE06, screened hybrid, r²SCAN+rVV10 and rev-vdW-DF2 agree on its charge at mid-gap. From the vacuum, the 4 functionals' (+1/0) levels span 0.37 eV, or 17% of HSE06's gap. From the vacuum, the 4 functionals' (0/-1) levels span 0.18 eV, or 8% of HSE06's gap.", "states": [{"charge": 1, "method": "HSE06", "net_spin_μB": 0, "structure": "One Si lies on a site of Ga, with 1 Ga at 2.45 Å and 3 Te at 2.56 Å.", "Bader_charges_e": ["Si +0.59"], "one_electron_levels_in_the_gap_eV": {"HSE06": ["2.06: empty, 59% on Te, 36% on Ga, 5% on Si"], "r²SCAN+rVV10 with spin–orbit coupling": ["1.60 (×2): empty"]}, "charge_correction_eV": 0.66, "nearest_atoms": ["Si 0.00 0.00 1.19", "Ga 0.00 0.00 -1.26", "Te 0.00 2.28 2.35", "Te 1.98 -1.14 2.35", "Te -1.98 -1.14 2.35", "Ga -2.11 3.56 1.17", "Ga -4.13 0.05 1.17", "Ga -2.02 -3.61 1.17", "Ga 2.02 -3.61 1.17", "Ga 2.11 3.56 1.17", "Ga 4.14 0.05 1.17"]}, {"charge": 0, "method": "HSE06", "net_spin_μB": 1, "structure": "One Si lies 0.09 Å sideways from a site of Ga, with 1 Ga at 2.48 Å and 3 Te at 2.60 (×2) and 2.82 Å.", "largest_moments_μB": ["Te 0.26", "Si 0.19", "Ga 0.10", "Te 0.07", "Te 0.07"], "Bader_charges_e": ["Si +0.40"], "one_electron_levels_in_the_gap_eV": {"HSE06": ["1.47: up, filled, 56% on Te, 24% on Ga, 19% on Si", "2.03: down, empty, 58% on Te, 33% on Ga, 8% on Si"], "r²SCAN+rVV10 with spin–orbit coupling": ["1.27: filled", "1.60: empty"]}, "nearest_atoms": ["Si 0.00 0.00 1.23", "Ga 0.21 0.12 -1.24", "Te 0.11 2.33 2.37", "Te 2.07 -1.07 2.37", "Te -2.10 -1.21 2.66", "Ga -4.02 0.02 1.29", "Ga -1.99 -3.49 1.29", "Ga -1.98 3.56 1.18", "Ga 2.10 -3.50 1.18", "Ga 4.17 0.08 1.13", "Ga 2.15 3.57 1.13"], "next_states_found": [{"higher_by_eV": {"HSE06": 0.03}, "net_spin_μB": 1, "structure": "One Si lies 0.09 Å outwards from a site of Ga, with 1 Ga at 2.51 Å and 3 Te at 2.63 (×2) and 2.66 Å."}]}, {"charge": -1, "method": "HSE06", "net_spin_μB": 0, "structure": "One Si lies 0.10 Å inwards and 0.23 Å sideways from a site of Ga, with 1 Ga at 2.45 Å and 2 Te at 2.65 Å. From it, that site's other neighbours are 1 Te at 3.30 Å. The sheet bends by 0.2 Å across the cell.", "Bader_charges_e": ["Si +0.35"], "one_electron_levels_in_the_gap_eV": {"HSE06": ["0.02 (×2): filled, 63% on Te, 36% on Ga", "1.09: filled, 57% on Te, 22% on Ga, 21% on Si"], "r²SCAN+rVV10 with spin–orbit coupling": ["1.01 (×2): filled"]}, "charge_correction_eV": 0.66, "nearest_atoms": ["Si 0.00 0.00 1.15", "Ga 0.49 0.29 -1.24", "Te 0.25 2.36 2.32", "Te 2.17 -0.95 2.33", "Te -2.27 -1.30 3.16", "Ga -1.92 -3.28 1.50", "Ga -3.81 -0.01 1.50", "Te -1.73 -0.99 -2.35", "Ga -1.83 3.61 1.19", "Ga 2.21 -3.37 1.19", "Ga 2.23 3.62 1.08", "Ga 4.25 0.13 1.08"]}], "run_times": ["r²SCAN+rVV10 single point in our DFT code (36 atoms): 15 s on 4 vCPUs (AMD EPYC).", "r²SCAN+rVV10 rough relaxations of the search, up to eight in turn, in our DFT code, 15 runs (36 atoms): 30 to 2,261 s each on 4 vCPUs (AMD EPYC 9755, AMD EPYC 9845).", "relaxations with a learned potential, and not DFT (36 atoms): 2 s on one shared H100.", "relaxations with the learned potential PET-MAD, and not DFT (36 atoms): 66 s on 16 vCPUs (AMD EPYC).", "r²SCAN+rVV10 single point in our DFT code, 5 runs (144 atoms): 76 to 306 s each on 16 vCPUs (AMD EPYC, AMD EPYC 9755, Intel Xeon 6975P-C).", "r²SCAN+rVV10 relaxation in our DFT code, 5 runs (144 atoms): 204 to 540 s each on 16 vCPUs (Intel Xeon 6975P-C).", "r²SCAN+rVV10 relaxation in our DFT code, in which at least one calculation stopped for want of memory, 5 runs (144 atoms): 267 to 671 s each on 16 vCPUs (AMD EPYC 9755, Intel Xeon 6975P-C).", "r²SCAN+rVV10 relaxation in our DFT code, 5 runs (144 atoms): 20 to 26 s each on one H100.", "HSE06 single point in our DFT code (144 atoms): 19 s on one H200.", "HSE06 relaxation in our DFT code, 7 runs (144 atoms): 18 to 29 s each on one H100.", "HSE06 search for a lower electronic state in our DFT code, 4 runs (144 atoms): 50 to 71 s each on one H100.", "r²SCAN+rVV10 search for a lower electronic state in our DFT code, in which at least one calculation stopped for want of memory (144 atoms): 411 s on 16 vCPUs (Intel Xeon 6975P-C).", "r²SCAN+rVV10 search for a lower electronic state in our DFT code (144 atoms): 17 s on one H100.", "screened hybrid single point in our DFT code (144 atoms): 62 s on one H200.", "screened hybrid single point with a search for a lower electronic state in our DFT code, 3 runs (144 atoms): 78 to 183 s each on one H100.", "rev-vdW-DF2 single point in our DFT code (144 atoms): 58 s on 16 vCPUs (AMD EPYC).", "rev-vdW-DF2 relaxation with a search for a lower electronic state in our DFT code, 3 runs (144 atoms): 212 to 627 s each on 16 vCPUs (AMD EPYC 9755).", "r²SCAN+rVV10 spin–orbit single point in our DFT code (144 atoms): 23 s on one H200.", "r²SCAN+rVV10 spin–orbit single point with a search for a lower electronic state in our DFT code, 3 runs (144 atoms): 18 to 61 s each on one H100.", "r²SCAN+rVV10 search for a lower electronic state in our DFT code, 3 runs (144 atoms): 845 to 926 s each on 16 vCPUs (Intel Xeon 6975P-C)."]}